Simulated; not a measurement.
{"formula": "ZnIn6Sn2", "space_group": "C2/m", "property": "orbital make-up of the electronic states", "method": {"name": "r²SCAN, with Löwdin's projections of the states", "program": "our DFT code", "known_error": "In our tests on 61 crystals, our DFT code and VASP agreed within 0.05 eV on a centre and 1 point on a share nine times in ten, but another choice of orbitals often changes a share by 10 to 60% of itself, and typically moves a centre by 0.1 eV, or by 0.3 for an early metal's d and 0.7 for a metal's p."}, "notes": ["Our DFT code projects the states on free atoms' orbitals, made orthogonal by Löwdin's method, and our own script averages over energy, so counts and shares are approximate.", "A shell's centre is the mean energy of the middle 80% of its filled states, over all its element's atoms, and its marks are the means around their 10% and 90% points. Its count includes its share of the bonds, so a formally empty shell has one too.", "In our tests against measurement (in arXiv:1505.05245 and arXiv:2007.11150), r²SCAN put the d states of Zn and Cd 1.6 to 3.2 eV too high.", "Energies are from the Fermi level, and states are counted down to −17 eV. A shell may have gaps between its marks, so its centre is a mean and needn't be a level. Weight in a distant band can pull a mark far out, and the centre too.", "Densities of states are of both spins, and are converged to about 5%, except beside narrow peaks and in dips. Those at the Fermi level are averaged over about 0.1 eV, so beside a steep edge they take in its tail.", "The rest of the states lies in shells that aren't named, such as most elements' outer s, or in no orbital, as between the atoms. Most metals' empty p shells aren't projected on, so their neighbours' counts and shares take in part of that weight.", "These states are calculated without spin–orbit coupling, which would split In 5p and Sn 5p.", "The remaining notes are on the crystal's structure and ground state.", "r²SCAN puts grey tin, the reference for Sn, about 0.1 eV per atom too far below white tin, the metal (against the real difference in Mehl et al., arXiv:2010.07168). So a metal's formation energy can be about 0.1 eV too high for each Sn atom, as our fit to measured intermetallics also finds, with a wide scatter. That changes its energy above the hull only where elemental Sn is a competing phase."], "structure": {"cell": {"a": 16.792, "b": 3.312, "c": 8.343, "beta": 98.93}, "sites": [["Zn", "2a", 0, 0, 0], ["In", "4i", 0.0927, 0, 0.6236], ["In", "4i", 0.2317, 0, 0.3293], ["In", "4i", 0.3381, 0, 0.0345], ["Sn", "4i", 0.4371, 0, 0.7298]], "relaxed_in": "r²SCAN", "starting_structure": "a calculated one from the Alexandria database"}, "values": {"filled_shells": {"Zn 3d": {"electrons_per_atom": 10.0, "centre_eV": -7.61, "lower_mark_eV": -7.9, "upper_mark_eV": -7.4}, "In 5s": {"electrons_per_atom": 1.4, "centre_eV": -4.45, "lower_mark_eV": -8.3, "upper_mark_eV": -1.0}, "In 5p": {"electrons_per_atom": 1.7, "centre_eV": -3.69, "lower_mark_eV": -8.3, "upper_mark_eV": -0.6}, "Sn 5s": {"electrons_per_atom": 1.6, "centre_eV": -6.68, "lower_mark_eV": -9.8, "upper_mark_eV": -1.9}, "Sn 5p": {"electrons_per_atom": 2.6, "centre_eV": -3.22, "lower_mark_eV": -7.5, "upper_mark_eV": -0.6}}, "states_at_the_fermi_level_per_eV_per_atom": 0.42, "mean_states_per_eV_per_atom_in_ranges_from_the_fermi_level": {"−1.5 to 0 eV": 0.44, "−0.3 to 0 eV": 0.43, "0 to 0.3 eV": 0.41, "0 to 1.5 eV": 0.45}, "shares_at_the_fermi_level_percent": {"In 5p": 46, "Sn 5p": 22, "In 5s": 20, "Sn 5s": 4, "the rest": 8}, "states_at_the_fermi_level_per_eV_per_atom_of_its_element": {"Zn 3d": 0.008, "In 5s": 0.13, "In 5p": 0.3, "Sn 5s": 0.077, "Sn 5p": 0.42}}, "ground_state": {"method": "r²SCAN", "program": "our DFT code", "energy_above_hull_meV_per_atom": 87, "magnetic_order": "none"}, "notes_on_the_results": {"notes": ["Within 1.5 eV of the Fermi level the density of states, per eV and atom and averaged over about 0.1 eV, is highest (0.52) at +1.20 eV. Within 1.5 eV of the Fermi level it is lowest (0.41) at +0.15 eV."]}, "run_times": {"this_property": ["Our DFT code, r²SCAN single point with density of states (9 atoms, 605 k-points, 3,200-point k-mesh for the density of states): 83 s on 16 vCPUs (AMD EPYC)."]}}